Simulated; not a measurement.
{"formula": "NaTlPuCl6", "space_group": "P-31c", "property": "band gap", "method": {"name": "HSE06, without phonons or spin–orbit coupling", "program": "dft", "known_error": "We have no test on such magnets, and in our tests on four magnetic dioxides of actinides HSE06 missed the measured gap by 0.3 eV on average."}, "notes": ["The least direct gap is taken within one spin.", "Spin–orbit coupling, which is left out, splits a partly filled f shell, and may change this gap markedly.", "The remaining notes are on the crystal's structure and ground state.", "A partly filled 5f shell has several states in r²SCAN, and a calculation can end in one that is up to 0.1 eV per atom above the lowest, with another gap and another ranking of the magnetic orders.", "r²SCAN puts the filled 5f levels of plutonium too high and the empty ones too low, so the real gap may be much wider than r²SCAN's, as it was by 1.5 to 2 eV in our tests of three dioxides.", "r²SCAN+rVV10 can choose the wrong magnetic order, or give one to a crystal that really has none."], "caution": "The crystal's structure or ground state is in some doubt; see the notes after the results.", "structure": {"cell": {"a": 7.073, "c": 12.836}, "sites": [["Na", "2c", "1/3", "2/3", 0.25], ["Tl", "2b", 0, 0, 0], ["Pu", "2d", "2/3", "1/3", 0.25], ["Cl", "12i", 0.0176, 0.3778, 0.6346]], "relaxed_in": "r²SCAN+rVV10", "starting_structure": "a calculated one from the Alexandria database"}, "values": {"band_gap_eV": 1.85, "gap_type": "between opposite spins", "valence_top_at": "Γ", "conduction_bottom_at": "M", "least_direct_gap_eV": 1.98, "least_direct_gap_at": "Γ", "band_gap_with_spin_orbit_eV": null}, "ground_state": {"method": "r²SCAN+rVV10", "program": "dft", "energy_above_hull_meV_per_atom": 21, "band_gap_eV": 0.99, "band_gap_with_spin_orbit_eV": 0.98, "magnetic_order": "ferromagnetic", "kind_of_order_is_decided_in_this_method": false}, "notes_on_the_results": {"notes": ["The valence top is in the minority spin, and the conduction bottom in the other.", "HSE06 with spin–orbit coupling isn't set up here for magnets. The change that the coupling makes in r²SCAN+rVV10 would leave a gap of 1.84 eV, but what it does to this partly filled shell there needn't hold in HSE06.", "The remaining notes are on the crystal's structure and ground state.", "The ground state's moments on plutonium are the spins alone, without the orbital moments that spin–orbit coupling brings. The real moments on plutonium, and their order, may be quite different, or they may vanish.", "The magnetic order is undecided, since the lowest states are too close to rank with confidence.", "A distortion to a lower symmetry strains the crystal by up to 1.4% and shifts atoms by up to 0.05 Å, which is averaged out in the structure that is given."]}, "run_times": {"this_property": ["HSE06 single point with band energies (18 atoms, 18 k-points, bands at 7 k-points, spin-polarised): 10 min on 16 vCPUs (AMD EPYC).", "HSE06 single point with band energies (18 atoms, 18 k-points, bands at 7 k-points, spin-polarised): 13 min on 32 vCPUs (Intel Xeon).", "PBEsol+U single point, 2 runs (18 atoms, 4 k-points, spin-polarised): 16 to 28 s each on 4 vCPUs (Intel Xeon).", "PBEsol+U search for the lowest filling of the orbitals (18 atoms, 4 k-points, spin-polarised, light settings): 1.9 min on 4 vCPUs (Intel Xeon).", "Together these used 9.9 vCPU-hours."]}}